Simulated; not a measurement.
{"film": "amorphous In₂O₃", "defect": "one H in an oxygen vacancy", "method": "Plane-wave PAW DFT in our DFT code, at the one k-point (¼, ¼, ¼) and at the film's own fixed lattice. r²SCAN found the structures, with the middle of a smooth cutoff at 330 eV in the searches and then at 540 eV. HSE06, DD-PBE0 and HISS are single points at those structures, at 510 eV. DD-PBE0 has 1/ε∞ = 0.243 of exact exchange, by the film's calculated ε∞, and HISS is a double range-separated hybrid. An even number of electrons was relaxed without spin, and then tested for a lower magnetic state in r²SCAN, but in the hybrids only at saddles with a narrow gap. \"HSE06, relaxed\" is no single point, but has each structure converged again in HSE06. At each charge DFT relaxed starting structures about the site, and for a full shell that stayed there a learned potential proposed more. The lowest form at the site was taken, which needn't be the lowest in the cell. Where hops were searched, it then settled, step by step, into any lower minimum that it reaches with its electrons kept, either over less than 0.2 eV or, if that minimum is no hop away, by a way no higher than its lowest hop. Values are for the settled form unless they say otherwise. Only forms with the H on metal were searched, and a hydroxyl beside trapped electrons may lie lower. Further electrons count as the defect's if a metal within 4.2 Å of the H has a good share of them, so their trap may be a new bond beside it. Some starts at −1 moved metals or an O by 1 to 3 Å to make room for one, and how fast such a form arises is unknown. The learned potential followed up only the first round of those starts, and only where that gave a new or lower form. A formation energy has the Fermi level at the conduction edge, counts O from ½O₂ and H from ½H₂ at rest, and has Kumagai and Oba's correction for a charge's images. A level (q/q′) is the Fermi level at which those charges tie. Levels are counted from the same method's conduction edge in the perfect cell, with its atoms at rest, so a negative one is in the gap and a positive one in the band. A hop moves an O or H by over 1.5 Å to another site, or changes what an H is bonded to. It keeps any trapped electrons at every minimum and saddle on its way, and in r²SCAN has a barrier back of at least 0.15 eV. Its barrier is r²SCAN's highest saddle over the start, with no zero-point energy or correction for images. Where it has several, those within 0.1 eV of that one were tested too, and some lower ones, as where its prefactor is large. Its rate adds the waiting time over any of them that lengthens the wait by a quarter or more in some method. An untested one may still be the slowest. A rate is along that one way, and counts no time in any minimum but the start. A hop's end may fall further. A single hop may be undone, so these aren't the activation energies of diffusion. Rates are from harmonic transition-state theory with quantum modes and no thermal expansion, times Skodje and Truhlar's tunnelling factor for a parabolic barrier. A prefactor is one saddle's rate divided by exp(−barrier/kT), so it includes the zero-point energy, which the barrier leaves out. Every method's rate has r²SCAN's prefactor, in which any other mode within 15 cm⁻¹ of zero counts as 15. A site that has no such form, as one that traps nothing, has no value. A hop is a site's lowest of its sort in r²SCAN, even where the defect would sooner ionise. A site has no value where none of that sort was converged, and may have none where its search suggests a lower one, so those that have one needn't be typical. Nor has it one in a method in which the hop is shallow, with a filled level at its start or a counted saddle over the conduction edge or within 0.3 eV of it. Two sites of a cell that give the same values, as where they lead to one form, count once. Each quantity is over the sites that have it in all the methods shown, and a method that lacks over a fifth of its sites isn't shown. Sites are grouped by the metals about the vacant site, the hydroxyl's O or the hydride, and for a level about the O that was taken out.", "film's_making": "The film is modelled by 7 cubic, periodic and stoichiometric cells of 180 atoms, with no surface and no hydrogen of their own. A learned potential cooled each from a melt, at 30 K/ps from 1,900 to 700 K, at no pressure. Most compositions were cooled more slowly, but those like this one then tend to crystallise. 5 more of this film's cells were dropped for beginning to crystallise. r²SCAN relaxed the cells to zero pressure, though a cube keeps a shear stress of about 1 GPa, and aged them: it put a vacancy (neutral, and +2) or a proton at each O, or a hydride beside each metal atom, relaxed, undid that and relaxed again, and kept any form that was over 0.04 eV lower with no O–O or metal–metal bond. A wider search can still find lower ones. A sputtered or ALD film isn't made so, and its structure may differ.", "known_errors": {"levels": "At 34 sites r²SCAN's search was repeated with twice the effort and another seed. Of their 60 forms, 49 kept their energy within 0.05 eV. Seven came out lower, by up to 0.4 eV (about 30% of r²SCAN's gap), and four higher, by up to 0.75. Forms in five compositions were relaxed again in cells eight times as large, in r²SCAN at the lower cutoff and with no new search. Some bare vacancies then gave their electrons to the band, and fell by 0.4 to 1.5 eV (30% of r²SCAN's gap or more), so the small cell can hold forms that a film wouldn't. They were all three neutral ones whose filled level lay within 0.3 eV of the conduction edge, three of 13 from there to 0.7, and seven of nine at +1 within 0.6, but none of 13 deeper forms. With electrons kept at the defect, 39 levels moved by 0.05 eV (root mean square; 4% of that gap), and 81 formation energies by 0.06, but 20 others, in which more than five atoms move over 0.5 Å, by 0.18 (15%). At the same structures, 16 r²SCAN levels differed in VASP by 0.04 eV, and 40 formation energies by 0.07 (root mean squares; 3 and 5% of the gap). From each method's conduction edge, 29 levels lay on average 0.57 eV higher in r²SCAN than in the RPA with G₀W₀'s edge, and 0.40 higher in HSE06 (19 and 14% of G₀W₀'s gap). DD-PBE0's and HISS's differed from the RPA's by 2 and 5% of it (root mean squares), though their gaps are 17% wider. Those tests were made before starts that rearrange the film were added at −1. With about twice the starts, that form's energy then stayed within 0.05 eV at 11 of 16 sites, fell at two, by up to 0.7 eV (about half of r²SCAN's gap), and rose at three, by up to 0.5. In cells eight times as large, 20 forms with two electrons trapped beside one H were relaxed again too. Five of the nine whose filled level lay over r²SCAN's conduction edge or within 0.3 eV of it gave them to the band, but none of 11 deeper ones. With their electrons kept, their levels moved by 0.05 eV (root mean square; 3% of r²SCAN's gap). ", "hops": "At 34 sites r²SCAN's search was repeated with twice the effort and another seed. Of their 50 lowest barriers, 37 stayed within 0.05 eV. The rest moved by a median of 24%, and three several-fold, mostly as the defect began in another form. At the full cutoff and with opposite finite differences, 12 hops' r²SCAN prefactors moved by 0.08 of a decade (root mean square; 20%), but the harmonic approximation itself wasn't tested. Converged again in cells eight times as large, in r²SCAN at the lower cutoff, 61 barriers moved by 0.10 eV (root mean square; 12% of their mean), and most where the defect rearranges the film widely. Nine more had saddles whose filled level lay over r²SCAN's conduction edge or within 0.3 eV of it, and at least four of those ionised. Even with their electrons kept at the defect, the nine fell by 25% on average (17% in HSE06 at those structures), and two by over 75%. At the same structures, 31 r²SCAN barriers differed in VASP by 0.05 eV (root mean square; 6%). Against the RPA at the same structures, 36 barriers of defects with H were on average 12% lower in r²SCAN, and 7 to 8% in HSE06 and DD-PBE0, while HISS's scattered by 12%. For 24 of bare vacancies, the root mean square difference was 5% in HSE06 and DD-PBE0, 10% in r²SCAN and 14% in HISS."}, "lab_check": {"levels": "We found no measured thermodynamic level or formation energy of this defect in an amorphous film, so those and their trends with composition are unchecked. In crystalline ZnO, r²SCAN makes H on an O site a shallow donor, as is observed. Five of hydrogen's harmonic wavenumbers in crystalline ZnO and In₂O₃ were 5.3% from measured ones in r²SCAN (root mean square, with the stretches' anharmonicity taken out), which just misses our bar of 5%. This defect's two were 8% low and 5% high. HSE06's gap of amorphous InGaZnO₄ is 21% under measured ones, and DD-PBE0's and HISS's are 8 to 9% over.", "hops": "We found no measured barrier or rate that is known to be this defect's, so these values are unchecked. Models of films' anneals and transistors' drift that were built on like calculations have missed their tests against measurements."}, "density_g/cm³": 6.77, "sites": "21 in 7 cells, each chosen at random, apart from its cell's others", "mean_gap_eV": {"r²SCAN": 1.04, "HSE06": 1.99, "DD-PBE0": 2.61, "HISS": 2.92, "HSE06, relaxed": 2.07}, "sites_that_trap_no_further_electrons_in_r²SCAN,_which_alone_searched_them": 4, "other_sites_by_their_stable_charge_at_the_conduction_edge,_before_any_hop": {"r²SCAN": {"+1": 17}, "HSE06": {"+1": 17}, "DD-PBE0": {"+1": 17}, "HISS": {"+1": 17}, "HSE06, relaxed": {"+1": 15}}, "sites_whose_lowest_way_out_found_in_r²SCAN_is_to_ionise,_by_charge": {"+1": 9}, "the level (+1/−1) from the conduction edge, in eV": {"sites": 15, "mean": {"r²SCAN": 1.36, "HSE06": 1.23, "DD-PBE0": 0.96, "HISS": 0.95, "HSE06, relaxed": 1.18}, "standard_deviation": {"r²SCAN": 0.19, "HSE06": 0.18, "DD-PBE0": 0.18, "HISS": 0.2, "HSE06, relaxed": 0.18}, "least": {"r²SCAN": 1.1, "HSE06": 0.94, "DD-PBE0": 0.66, "HISS": 0.62, "HSE06, relaxed": 0.89}, "most": {"r²SCAN": 1.69, "HSE06": 1.58, "DD-PBE0": 1.3, "HISS": 1.33, "HSE06, relaxed": 1.54}, "HSE06's_mean_by_the_metals": {"In3": "1.19 at 7 sites", "In4": "1.26 at 8 sites"}, "note": "It leaves out the 4 at which r²SCAN traps nothing, and so is probably too deep for the film as a whole. At 13 of those 15 sites it rests on a form that is shallow in r²SCAN, with a filled level over the conduction edge or within 0.3 eV of it, and half or more of such forms ionised in a larger cell."}, "the level (+1/−1) from the conduction edge once each charge has made the most downhill of its lowest few hops, if any, in eV": {"sites": 15, "mean": {"r²SCAN": 1.47, "HSE06": 1.36, "DD-PBE0": 1.09, "HISS": 1.02, "HSE06, relaxed": 1.31}, "standard_deviation": {"r²SCAN": 0.2, "HSE06": 0.18, "DD-PBE0": 0.18, "HISS": 0.2, "HSE06, relaxed": 0.19}, "least": {"r²SCAN": 1.22, "HSE06": 1.11, "DD-PBE0": 0.84, "HISS": 0.71, "HSE06, relaxed": 1.06}, "most": {"r²SCAN": 1.91, "HSE06": 1.81, "DD-PBE0": 1.53, "HISS": 1.43, "HSE06, relaxed": 1.77}, "HSE06's_mean_by_the_metals": {"In3": "1.34 at 7 sites", "In4": "1.38 at 8 sites"}, "note": "It leaves out the 4 at which r²SCAN traps nothing, and so is probably too deep for the film as a whole. At 13 of those 15 sites it rests on a form that is shallow in r²SCAN, with a filled level over the conduction edge or within 0.3 eV of it, and half or more of such forms ionised in a larger cell."}, "the formation energy at charge +1, in eV": {"sites": 21, "mean": {"r²SCAN": 2.47, "HSE06": 2.39, "DD-PBE0": 2.67, "HISS": 3.0, "HSE06, relaxed": 2.43}, "standard_deviation": {"r²SCAN": 0.29, "HSE06": 0.31, "DD-PBE0": 0.31, "HISS": 0.35, "HSE06, relaxed": 0.3}, "least": {"r²SCAN": 1.85, "HSE06": 1.77, "DD-PBE0": 2.05, "HISS": 2.27, "HSE06, relaxed": 1.82}, "most": {"r²SCAN": 2.87, "HSE06": 2.87, "DD-PBE0": 3.15, "HISS": 3.53, "HSE06, relaxed": 2.88}, "HSE06's_mean_by_the_metals": {"In3": "2.24 at 8 sites", "In4": "2.48 at 13 sites"}}, "the formation energy at charge −1, in eV": {"sites": 15, "mean": {"r²SCAN": 5.15, "HSE06": 4.83, "DD-PBE0": 4.56, "HISS": 4.89, "HSE06, relaxed": 4.76}, "standard_deviation": {"r²SCAN": 0.42, "HSE06": 0.43, "DD-PBE0": 0.43, "HISS": 0.52, "HSE06, relaxed": 0.43}, "least": {"r²SCAN": 4.48, "HSE06": 4.15, "DD-PBE0": 3.89, "HISS": 4.09, "HSE06, relaxed": 4.12}, "most": {"r²SCAN": 6.15, "HSE06": 5.85, "DD-PBE0": 5.59, "HISS": 6.05, "HSE06, relaxed": 5.78}, "HSE06's_mean_by_the_metals": {"In3": "4.66 at 7 sites", "In4": "4.97 at 8 sites"}, "note": "At 13 of those 15 sites it rests on a form that is shallow in r²SCAN, with a filled level over the conduction edge or within 0.3 eV of it, and half or more of such forms ionised in a larger cell."}, "the trapped electrons' Kohn–Sham level, where it's the highest filled one, at charge −1, from the conduction edge, in eV": {"sites": 15, "mean": {"r²SCAN": 0.07, "HSE06": -0.36, "DD-PBE0": -0.94, "HISS": -0.78, "HSE06, relaxed": -0.55}, "standard_deviation": {"r²SCAN": 0.32, "HSE06": 0.41, "DD-PBE0": 0.43, "HISS": 0.52, "HSE06, relaxed": 0.32}, "least": {"r²SCAN": -0.63, "HSE06": -1.22, "DD-PBE0": -1.83, "HISS": -1.82, "HSE06, relaxed": -1.24}, "most": {"r²SCAN": 0.48, "HSE06": 0.19, "DD-PBE0": -0.37, "HISS": -0.1, "HSE06, relaxed": -0.2}, "HSE06's_mean_by_the_metals": {"In3": "-0.38 at 7 sites", "In4": "-0.34 at 8 sites"}, "note": "It leaves out any site whose level is buried in the valence band in one of these methods, and so may be too shallow. At 13 of those 15 sites it rests on a form that is shallow in r²SCAN, with a filled level over the conduction edge or within 0.3 eV of it, and half or more of such forms ionised in a larger cell."}, "the energy of filling the same site's vacancy from H₂, from charge 0 to +1, for each H and with electrons at the conduction edge, in eV": {"sites": 15, "mean": {"r²SCAN": -0.89, "HSE06": -0.76, "DD-PBE0": -0.49, "HISS": -0.64}, "standard_deviation": {"r²SCAN": 0.26, "HSE06": 0.3, "DD-PBE0": 0.31, "HISS": 0.4}, "least": {"r²SCAN": -1.71, "HSE06": -1.67, "DD-PBE0": -1.41, "HISS": -1.7}, "most": {"r²SCAN": -0.58, "HSE06": -0.44, "DD-PBE0": -0.17, "HISS": -0.04}, "HSE06's_mean_by_the_metals": {"In3": "-0.74 at 5 sites", "In4": "-0.77 at 10 sites"}}, "the energy of filling the same site's vacancy from H₂, from charge +2 to +1, for each H and with electrons at the conduction edge, in eV": {"sites": 18, "mean": {"r²SCAN": 0.36, "HSE06": 0.25, "DD-PBE0": -0.03, "HISS": -0.21, "HSE06, relaxed": 0.23}, "standard_deviation": {"r²SCAN": 0.36, "HSE06": 0.35, "DD-PBE0": 0.36, "HISS": 0.38, "HSE06, relaxed": 0.35}, "least": {"r²SCAN": -0.31, "HSE06": -0.4, "DD-PBE0": -0.68, "HISS": -0.87, "HSE06, relaxed": -0.43}, "most": {"r²SCAN": 1.01, "HSE06": 1.0, "DD-PBE0": 0.71, "HISS": 0.65, "HSE06, relaxed": 0.93}, "HSE06's_mean_by_the_metals": {"In3": "0.37 at 7 sites", "In4": "0.18 at 11 sites"}}, "the barrier of the lowest hop found at charge +1 (from H on metal to a hydroxyl), in eV": {"sites": 13, "mean": {"r²SCAN": 1.19, "HSE06": 1.24, "DD-PBE0": 1.25, "HISS": 1.46, "HSE06, relaxed": 1.24}, "standard_deviation": {"r²SCAN": 0.29, "HSE06": 0.29, "DD-PBE0": 0.29, "HISS": 0.32, "HSE06, relaxed": 0.28}, "least": {"r²SCAN": 0.78, "HSE06": 0.88, "DD-PBE0": 0.87, "HISS": 1.01, "HSE06, relaxed": 0.86}, "most": {"r²SCAN": 1.74, "HSE06": 1.77, "DD-PBE0": 1.78, "HISS": 1.95, "HSE06, relaxed": 1.74}, "HSE06's_mean_by_the_metals": {"In3": "1.11 at 5 sites", "In4": "1.33 at 8 sites"}, "note": "In r²SCAN the defect would probably ionise first at 4 of them."}, "log10 of the rate per second of the lowest hop found at charge +1 (from H on metal to a hydroxyl), at 100 °C": {"sites": 13, "mean": {"r²SCAN": -1.8, "HSE06": -2.5, "DD-PBE0": -2.6, "HISS": -5.5, "HSE06, relaxed": -2.5}, "standard_deviation": {"r²SCAN": 4.0, "HSE06": 3.8, "DD-PBE0": 3.9, "HISS": 4.2, "HSE06, relaxed": 3.7}}, "log10 of the rate per second of the lowest hop found at charge +1 (from H on metal to a hydroxyl), at 250 °C": {"sites": 13, "mean": {"r²SCAN": 2.4, "HSE06": 1.9, "DD-PBE0": 1.9, "HISS": -0.2, "HSE06, relaxed": 2.0}, "standard_deviation": {"r²SCAN": 2.8, "HSE06": 2.8, "DD-PBE0": 2.8, "HISS": 3.0, "HSE06, relaxed": 2.7}}, "log10 of the rate per second of the lowest hop found at charge +1 (from H on metal to a hydroxyl), at 400 °C": {"sites": 13, "mean": {"r²SCAN": 4.9, "HSE06": 4.5, "DD-PBE0": 4.4, "HISS": 2.8, "HSE06, relaxed": 4.5}, "standard_deviation": {"r²SCAN": 2.2, "HSE06": 2.1, "DD-PBE0": 2.2, "HISS": 2.3, "HSE06, relaxed": 2.1}}, "the barrier of the lowest hop found at charge +1 (H moves among the metals), in eV": {"sites": 11, "mean": {"r²SCAN": 1.57, "HSE06": 1.63, "DD-PBE0": 1.62, "HISS": 1.76, "HSE06, relaxed": 1.61}, "standard_deviation": {"r²SCAN": 0.48, "HSE06": 0.49, "DD-PBE0": 0.49, "HISS": 0.55, "HSE06, relaxed": 0.49}, "least": {"r²SCAN": 0.83, "HSE06": 0.8, "DD-PBE0": 0.8, "HISS": 0.79, "HSE06, relaxed": 0.81}, "most": {"r²SCAN": 2.2, "HSE06": 2.24, "DD-PBE0": 2.24, "HISS": 2.46, "HSE06, relaxed": 2.24}, "HSE06's_mean_by_the_metals": {"In3": "1.40 at 4 sites", "In4": "1.75 at 7 sites"}, "note": "In r²SCAN the defect would probably ionise first at 6 of them."}, "log10 of the rate per second of the lowest hop found at charge +1 (H moves among the metals), at 100 °C": {"sites": 11, "mean": {"r²SCAN": -7.6, "HSE06": -8.3, "DD-PBE0": -8.3, "HISS": -10.2, "HSE06, relaxed": -8.2}, "standard_deviation": {"r²SCAN": 6.6, "HSE06": 6.7, "DD-PBE0": 6.7, "HISS": 7.4, "HSE06, relaxed": 6.6}}, "log10 of the rate per second of the lowest hop found at charge +1 (H moves among the metals), at 250 °C": {"sites": 11, "mean": {"r²SCAN": -1.5, "HSE06": -2.1, "DD-PBE0": -2.1, "HISS": -3.4, "HSE06, relaxed": -2.0}, "standard_deviation": {"r²SCAN": 4.7, "HSE06": 4.8, "DD-PBE0": 4.8, "HISS": 5.3, "HSE06, relaxed": 4.7}}, "log10 of the rate per second of the lowest hop found at charge +1 (H moves among the metals), at 400 °C": {"sites": 11, "mean": {"r²SCAN": 1.8, "HSE06": 1.4, "DD-PBE0": 1.4, "HISS": 0.3, "HSE06, relaxed": 1.5}, "standard_deviation": {"r²SCAN": 3.7, "HSE06": 3.7, "DD-PBE0": 3.7, "HISS": 4.1, "HSE06, relaxed": 3.7}}}